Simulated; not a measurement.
{"formula": "ZrAg2", "space_group": "P6/mmm", "property": "Bader charges", "method": {"name": "r²SCAN, with Bader's analysis of the density", "program": "our DFT code", "known_error": "In our tests on over 100 crystals, our DFT code's and VASP's mean charges of an element differed by 0.01 e in the median, and by about 0.3 e at most, in perchlorates, where our DFT code's match a calculation with all the electrons."}, "notes": ["A Bader charge is not an oxidation state: in a salt it's usually smaller, and in an alloy it also counts how the atoms share the space.", "Our own script averages the atoms' charges, and gives any maximum of the density on a bond between two like atoms of a non-metal or metalloid to those atoms.", "Electrons between the atoms, as in an electride, count as an atom's unless the density has a maximum there."], "structure": {"cell": {"a": 4.761, "c": 2.844}, "sites": [["Zr", "1a", 0, 0, 0], ["Ag", "2d", "1/3", "2/3", 0.5]], "relaxed_in": "r²SCAN", "starting_structure": "a calculated one from the Alexandria database"}, "values": {"mean_charges_e": {"Zr": 1.22, "Ag": -0.61}, "mean_basin_volumes_Å3": {"Zr": 16.1, "Ag": 19.9}}, "ground_state": {"method": "r²SCAN", "program": "our DFT code", "energy_above_hull_meV_per_atom": 20, "magnetic_order": "none"}, "run_times": {"this_property": ["Our DFT code, r²SCAN single point with Bader charges (3 atoms, 4,508 k-points): 10 s on 4 vCPUs (AMD EPYC)."]}}